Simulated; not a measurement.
{"material": "amorphous Al₅₄Ti₄₆ oxide", "nominal_atomic_percent": {"Al": 19.78, "O": 63.37, "Ti": 16.85}, "how_its_cells_were_made": "The learned potential PET-MAD-S 1.6 cooled 6 melts of about 101 atoms (starting temperature 3000 to 3500 K) at 67 to 76 K/ps, with its pressure corrected to DFT's, to 45% of their starting temperature, and then to 300 K in a few ps. VASP, in r²SCAN+rVV10 without spin, then relaxed each glass's atoms and volume at 0 K. Springs kept the hot anions from pairing. So fast a quench leaves more disorder than a real glass has, and the composition may really crystallise or unmix.", "cell": "Number 1 of 6. One cell's values scatter about the glass's.", "atoms_in_the_cell": {"Al": 20, "O": 64, "Ti": 17}, "structure": {"method": "A learned potential's quench, last relaxed in r²SCAN+rVV10 by our DFT code.", "cubic_cell_side_angstrom": 10.377, "positions_angstrom": {"Al": [[1.13, 6.78, 10.36], [7.57, 9.12, 3.65], [0.71, 9.21, 5.75], [9.41, 1.98, 2.08], [5.95, 7.71, 1.14], [5.6, 9.23, 9.3], [10.28, 7.86, 7.82], [8.67, 5.67, 1.58], [9.69, 5.04, 8.96], [7.5, 3.43, 0.22], [0.17, 9.83, 3.16], [3.05, 8.71, 10.17], [2.17, 1.11, 1.58], [6.9, 10.22, 6.73], [9.32, 6.72, 4.78], [6.16, 7.13, 5.22], [1.32, 1.83, 4.8], [3.79, 8.06, 6.98], [1.22, 3.98, 0.91], [0.41, 4.7, 3.45]], "O": [[4.73, 8.17, 5.43], [2.3, 0.75, 8.49], [5.97, 0.65, 9.2], [4.04, 1.28, 1.21], [6.16, 8.98, 2.59], [8.21, 1.84, 0.77], [0.85, 5.08, 9.95], [7.34, 10.23, 5.02], [5.74, 3.25, 10.32], [10.03, 7.04, 0.9], [0.76, 5.9, 4.96], [3.29, 6.72, 3.47], [9.85, 7.96, 6.01], [10.25, 3.51, 2.04], [3.79, 6.3, 7.21], [2.01, 10.02, 0.42], [1.08, 8.49, 3.85], [10.04, 1.49, 9.1], [8.85, 5.26, 5.71], [8.35, 1.74, 3.44], [9.62, 9.92, 10.32], [5.24, 1.07, 3.7], [6.65, 6.34, 6.69], [9.41, 5.82, 3.18], [0.19, 6.09, 7.72], [3.84, 4.09, 5.24], [0.41, 0.83, 2.11], [1.23, 8.11, 9.2], [3.32, 4.63, 0.25], [1.99, 2.49, 0.47], [8.82, 4.64, 0.09], [7.26, 9.4, 0.02], [2.68, 7.18, 0.7], [2.36, 8.6, 6.05], [5.98, 7.33, 9.65], [0.6, 3.46, 4.71], [4.7, 9.02, 0.59], [8.06, 2.64, 6.09], [1.69, 5.07, 2.26], [3.95, 2.81, 8.47], [0.39, 0.29, 4.73], [7.62, 7.11, 1.34], [7.63, 2.61, 8.82], [9.66, 3.81, 7.66], [5.18, 6.18, 1.67], [2.97, 1.69, 5.69], [8.82, 7.79, 8.89], [3.93, 8.82, 8.58], [8.27, 0.36, 7.72], [7.38, 4.34, 1.9], [5.87, 1.28, 6.65], [3.32, 9.62, 2.99], [4.19, 3.88, 2.56], [0.64, 1.85, 6.65], [5.9, 5.83, 4.16], [2.09, 4.03, 7.19], [7.73, 7.64, 4.54], [6.39, 8.82, 7.63], [5.8, 3.96, 7.21], [8.98, 9.23, 2.58], [0.35, 9.62, 7.52], [6.05, 3.26, 4.2], [7.95, 5.4, 8.41], [2.44, 1.91, 3.29]], "Ti": [[5.85, 2.25, 8.22], [7.64, 4.52, 6.83], [0.52, 4.78, 6.32], [4.8, 10.33, 2.3], [2.96, 8.25, 4.2], [0.83, 10.3, 9.2], [7.18, 7.14, 8.33], [8.09, 0.63, 9.66], [8.83, 8.44, 0.68], [2.4, 2.1, 7.35], [3.98, 4.57, 6.96], [5.89, 4.67, 2.89], [3.95, 2.99, 0.1], [4.06, 2.66, 4.06], [9.37, 1.97, 7.43], [7.08, 1.82, 4.66], [3.39, 5.81, 1.82]]}}, "density": {"method": "The volume that VASP's r²SCAN+rVV10 gave after the learned potential's quench.", "known_error": "It was 4% from the measured density (root mean square) in 45 oxide glasses and dense films.", "g_per_cm3": 3.53}, "thermal_conductivity": {"method": "Calculated by the harmonic theory of Allen and Feldman, in r²SCAN+rVV10 without spin, by our plane-wave PAW DFT code. That relaxed the cell's atoms again at its volume, to 0.003 eV/Å, and found its force constants by perturbation theory, at 500 eV and Γ. They were interpolated to 4×4×4 wavevectors, with the long-ranged forces of the Born charges. A mode's diffusivity sums its couplings to the others by the heat flux, and we gave that sum's delta function a Gaussian's standard deviation of 1.4 meV, which is four spacings of the lower half of the modes. The modes have Bose–Einstein statistics, and the structure is frozen at every temperature. Anharmonicity, the long free paths of sound waves, any electrons' heat and a film's interfaces are left out.", "known_error": "It usually reads low, and it failed its check on films. For about 55 bulk oxide glasses at room temperature, it gave a median 0.8 of the measured value, and 0.65 to 1.1 for eight in ten. About a quarter of those were measured as diffusivities, which we multiplied by our own heat capacities. For 19 oxide and nitride films the median was 0.8 too, but that range was 0.5 to 1.6, and it predicted the changes between one laboratory's films no better than assuming none. In–Zn and In–Ga–Zn oxides read 0.45 to 0.75, and no oxide of Hf or Zr could be checked. Other temperatures are nearly unchecked, and the cold values can be much lower still, as Si₃N₄'s was at 100 K.", "cautions": ["Some of these results are doubtful; see the notes after them."], "at_300_k_w_per_m_k": 1.38, "along_x_y_and_z_at_300_k_w_per_m_k": [1.39, 1.38, 1.37], "by_temperature_w_per_m_k": {"100 K": 0.552, "150 K": 0.856, "200 K": 1.09, "250 K": 1.26, "300 K": 1.38, "400 K": 1.53, "500 K": 1.62, "600 K": 1.68}, "notes_on_the_results": {"cautions": ["In this cell, halving or doubling the Gaussian changes the value at 100 K by 10%."]}}, "dielectric_response": {"method": "Perturbation theory in r²SCAN+rVV10 by our DFT code, on a shifted 2×2×2 mesh, with the ions' part from the harmonic modes at Γ. One soft mode can dominate that part in a cell.", "known_error": "These weren't themselves checked against measurements. In 356 oxide cells both constants were a median 2% above those of a method in VASP, whose static constant erred by about 25% against measured oxides. That one was 1.6 to 1.8 times too high for five of nine films with much La or Zr, and only 0.4 to 0.6 of the four highest measured constants, those of Nb₂O₅, SrTa₂O₆, LaLuO₃ and a bismuth borate.", "electronic_dielectric_constant": 4.05, "static_dielectric_constant": 19.5, "mean_born_charges_e": {"Al": 3.08, "O": -2.21, "Ti": 4.7}}, "run_times": ["r²SCAN+rVV10 relaxation, perturbation theory with a field and Allen–Feldman sums in our DFT code (101 atoms): 443 s on 16 vCPUs (AMD EPYC)."]}